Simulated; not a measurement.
{"formula": "HfTiRu2", "space_group": "Fm-3m", "property": "orbital make-up of the electronic states", "method": {"name": "r²SCAN, with Löwdin's projections of the states", "program": "our DFT code", "known_error": "In our tests on 61 crystals, our DFT code and VASP agreed within 0.05 eV on a centre and 1 point on a share nine times in ten, but another choice of orbitals often changes a share by 10 to 60% of itself, and typically moves a centre by 0.1 eV, or by 0.3 for an early metal's d and 0.7 for a metal's p."}, "notes": ["Our DFT code projects the states on free atoms' orbitals, made orthogonal by Löwdin's method, and our own script averages over energy, so counts and shares are approximate.", "A shell's centre is the mean energy of the middle 80% of its filled states, over all its element's atoms, and its marks are the means around their 10% and 90% points. Its count includes its share of the bonds, so a formally empty shell has one too.", "Energies are from the Fermi level, and states are counted down to −12 eV, or −17 for Hf 5d and Ti 3d. A shell may have gaps between its marks, so its centre is a mean and needn't be a level. Weight in a distant band can pull a mark far out, and the centre too.", "Densities of states are of both spins, and are converged to about 5%, except beside narrow peaks and in dips. Those at the Fermi level are averaged over about 0.1 eV, so beside a steep edge they take in its tail.", "The rest of the states lies in shells that aren't named, such as most elements' outer s, or in no orbital, as between the atoms. Most metals' empty p shells aren't projected on, so their neighbours' counts and shares take in part of that weight.", "These states are calculated without spin–orbit coupling, which would split Hf 5d."], "values": {"filled_shells": {"Hf 5d": {"electrons_per_atom": 2.9, "centre_eV": -3.22, "lower_mark_eV": -4.8, "upper_mark_eV": -1.3}, "Ti 3d": {"electrons_per_atom": 2.7, "centre_eV": -2.68, "lower_mark_eV": -4.5, "upper_mark_eV": -0.9}, "Ru 4d": {"electrons_per_atom": 7.4, "centre_eV": -3.01, "lower_mark_eV": -4.6, "upper_mark_eV": -1.6}}, "states_at_the_fermi_level_per_eV_per_atom": 0.16, "mean_states_per_eV_per_atom_in_ranges_from_the_fermi_level": {"−1.5 to 0 eV": 0.44, "−0.3 to 0 eV": 0.16, "0 to 0.3 eV": 0.25, "0 to 1.5 eV": 1.25}, "shares_at_the_fermi_level_percent": {"Ru 4d": 34, "Ti 3d": 27, "Hf 5d": 17, "the rest": 22}, "states_at_the_fermi_level_per_eV_per_atom_of_its_element": {"Hf 5d": 0.11, "Ti 3d": 0.17, "Ru 4d": 0.11}}, "structure": {"cell": {"a": 6.305}, "sites": [["Hf", "4a", 0, 0, 0], ["Ti", "4b", 0.5, 0.5, 0.5], ["Ru", "8c", 0.25, 0.25, 0.25]], "relaxed_in": "r²SCAN", "starting_structure": "a calculated one from the Alexandria database"}, "ground_state": {"method": "r²SCAN", "program": "our DFT code", "energy_above_hull_meV_per_atom": 35, "magnetic_order": "none"}, "notes_on_the_results": {"notes": ["Within 1.5 eV of the Fermi level the density of states, per eV and atom and averaged over about 0.1 eV, is highest (2.16) at +0.95 eV. Within 1.5 eV of the Fermi level it is lowest (0.12) at −0.10 eV."]}, "run_times": {"this_property": ["Our DFT code, r²SCAN single point with density of states (4 atoms, 10×10×10 k-mesh, 18×18×18 k-mesh for the density of states): 13 s on 4 vCPUs (AMD EPYC)."]}}